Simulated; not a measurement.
{"formula": "La2PdCuGe4", "space_group": "Amm2", "property": "phonon-limited electrical resistivity", "method": {"name": "Harmonic phonons and their coupling to the electrons by linear response in r²SCAN, without spin–orbit coupling, and then the Boltzmann equation, whose result our own script scales to the converged plasma energy", "program": "dft", "known_error": "In our tests it gave 0.35 to 1.6 times the measured resistivities of 37 compounds, and typically 0.85 times."}, "notes": ["The mesh of phonons stands for a supercell 13 Å wide. The electrons' smearing of 0.4 eV, with which the phonons were calculated, can hide a weak charge-density wave. For the sums over the Fermi surface, the phonons and their coupling were interpolated onto a much denser mesh.", "The resistivity that is given without an axis is the inverse of the conductivity's mean over directions, the mean free path is a mean too, and the plasma energy a root mean square.", "In our tests on 20 superconductors, λ in r²SCAN was typically 1.5 times the value inferred from experiment."], "caution": "Some of these results are doubtful; see the notes after them.", "values": {"resistivity_300K_microohm_cm": 51, "resistivity_by_axis_300K_microohm_cm": {"a": 46, "b": 41, "c": 81}, "resistivity_rise_300K_percent_per_K": 0.35, "resistivity_77K_microohm_cm": 9.9, "resistivity_of_8nm_wire_along_best_of_three_axes_300K_microohm_cm": 63, "current_weighted_mean_free_path_300K_nm": 5.4, "drude_lifetime_300K_fs": 8.8, "electronic_thermal_conductivity_by_wiedemann_franz_300K_W_per_m_K": 14, "plasma_energy_eV": 3.3, "plasma_energy_by_axis_eV": {"a": 3.5, "b": 3.8, "c": 2.6}, "root_mean_square_fermi_speed_1e6_m_per_s": 0.51, "states_of_both_spins_at_fermi_level_per_eV_per_atom": 0.32, "electron_phonon_coupling_lambda": 0.47, "transport_electron_phonon_coupling": 0.48, "phonon_energy_below_which_half_of_the_transport_coupling_lies_meV": 12, "phonon_energy_below_which_half_of_the_resistivity_at_77K_lies_meV": 10}, "structure": {"cell": {"a": 4.322, "b": 4.403, "c": 17.356}, "sites": [["La", "2a", 0, 0, 0], ["La", "2b", 0.5, 0, 0.2136], ["Pd", "2a", 0, 0, 0.7901], ["Cu", "2b", 0.5, 0, 0.4326], ["Ge", "2a", 0, 0, 0.3606], ["Ge", "2a", 0, 0, 0.6471], ["Ge", "2b", 0.5, 0, 0.5702], ["Ge", "2b", 0.5, 0, 0.8627]], "relaxed_in": "r²SCAN", "starting_structure": "a calculated one from the Open Quantum Materials Database"}, "ground_state": {"method": "r²SCAN", "program": "dft", "energy_above_hull_meV_per_atom": 0, "magnetic_order": "none"}, "notes_on_the_results": {"notes": ["In μΩ cm, the resistivity is 1207 times the transport coupling, λ_tr, over the square of the plasma energy in eV, times 0.98 for how fully 300 K excites the phonons, and times 0.99 for the rest: the current favours the states that scatter least, and the bands change within kT of the Fermi level. The rise with temperature and the value at 77 K are by Ziman's formula, which at 77 K lay 10 to 80% above the full Boltzmann equation in our tests.", "The wire is a square one along b, the best of three directions at right angles, whose walls scatter every electron diffusely. Wires in other directions may differ: in our two tests on cubic metals, they gave up to 7% more in NiAl, and about twice as much in ReO₃.", "The mean free path isn't scaled to the converged plasma energy, and its convergence with the mesh for the Fermi surface wasn't checked. With an eighth of the points on the mesh for the Fermi surface, the resistivity comes out within 1%, and the wire's differs by 1%. The full mesh's density of states is within 3% of the converged one. The phonons' own mesh wasn't refined. The phonons were calculated directly at none of the wavevectors that would double the primitive cell, so an instability there could be missed."]}, "run_times": {"this_property": ["r²SCAN single point, 2 runs (8 atoms): 16 s (64 k-points) and 48 s (512 k-points) on 4 vCPUs (Intel Xeon).", "r²SCAN relaxation (8 atoms, 280 k-points, 3 steps): 13 s on 16 vCPUs (Intel Xeon).", "r²SCAN DFPT electron–phonon coupling with its ground state, Boltzmann resistivity and Eliashberg equations (8 atoms, 405 k-points, 15-point q-mesh, 7,680-point fine k- and q-mesh): 53 min on 60 vCPUs (Intel Xeon).", "Together these used 53 vCPU-hours."]}}